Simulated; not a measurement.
{"formula": "Na2TeI6", "space_group": "R-3", "property": "band gap", "method": {"name": "HSE06, without phonons or spin–orbit coupling, but for the values that name the coupling", "program": "dft", "known_error": "In our tests on 150 semiconductors to which it gave 1 to 4 eV, HSE06 missed the measured gap by 0.3 eV on average, and was up to about 1 eV too narrow in ionic ones."}, "notes": ["HSE06's band edges were sought on its k-mesh, at points where the ground state's bands lie at or near their edges, and where its own levels pointed to a narrower gap. So a place that symmetry doesn't fix is usually taken from those bands, and is only rough.", "The change that spin–orbit coupling makes to the gap is from HSE06 made self-consistent with it.", "In our tests on 16 gaps under 4 eV, HSE06 with the coupling was 0.2 eV narrower than measured on average, and it can be 1 eV narrower in an ionic crystal.", "Coordinates of k are in the reciprocal axes of the conventional cell."], "values": {"band_gap_eV": 2.57, "gap_type": "indirect", "valence_top_at": "near k = (0, 0, 0.6)", "conduction_bottom_at": "zone-boundary point k = (0.5, 0, 0.5)", "least_direct_gap_eV": 2.68, "least_direct_gap_at": "near k = (0.12, 0.08, 0.4)", "band_gap_with_spin_orbit_eV": 2.14, "least_direct_gap_with_spin_orbit_eV": 2.24}, "structure": {"cell": {"a": 7.66, "c": 20.3}, "sites": [["Na", "6c", 0, 0, 0.326], ["Te", "3a", 0, 0, 0], ["I", "18f", 0.0166, 0.3208, 0.0864]], "relaxed_in": "r²SCAN+rVV10", "starting_structure": "a calculated one, made by putting other elements into a structure from the Materials Project or the Crystallography Open Database and relaxing it with the learned potential PET-OMat"}, "ground_state": {"method": "r²SCAN+rVV10", "program": "dft", "energy_above_hull_meV_per_atom": 0, "band_gap_eV": 2.15, "band_gap_with_spin_orbit_eV": 1.76, "magnetic_order": "none"}, "run_times": {"this_property": ["HSE06 single point with band energies, 2 runs (9 atoms): 14 s (16 k-points, bands at 3 k-points) and 18 s (3×3×3 k-mesh, bands at 7 k-points) on 16 vCPUs (AMD EPYC).", "HSE06+SOC single point with band energies (9 atoms, 16 k-points, bands at 3 k-points): 1.8 min on 32 vCPUs (Intel Xeon).", "Together these used 65 vCPU-minutes."]}}